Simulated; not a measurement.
{"formula": "Sc2RuAu", "space_group": "P4/mmm", "property": "surface energy and work function", "of": {"face": "(1 0 1)", "termination": "half a plane of Ru, with Sc at 0.79 Å beneath it as cut"}, "method": {"name": "r²SCAN on a slab", "program": "dft", "known_error": "In our r²SCAN tests, work functions were 0.2 eV too low on average and up to 0.7 (37 faces of 16 crystals), and five elements' mean surface energies within 21% of measurement; compounds' are untested."}, "notes": ["The surface stress is rough: in our test on one face of a metal, it went from 0.8 to 1.9 N/m with the mesh and the thickness.", "The cut leaves half of one plane on each side, and a face that ends in a whole plane can have very different values.", "The slab is bare and stoichiometric. A learned potential (PET-OMat) chose its cut and starting positions, from which r²SCAN relaxed it. A reconstruction may have been missed, and no other thickness was tried.", "The values leave out spin–orbit coupling."], "structure": {"cell": {"a": 3.27, "c": 6.651}, "sites": [["Sc", "2g", 0, 0, 0.2302], ["Ru", "1c", 0.5, 0.5, 0], ["Au", "1d", 0.5, 0.5, 0.5]], "relaxed_in": "r²SCAN", "starting_structure": "a calculated one from the Alexandria database", "slab": {"atoms": 40, "thickness_A": 14.7, "surface_cell": {"a": 6.54, "b": 7.41, "gamma": 90.0}}}, "values": {"surface_energy_J_per_m2": 1.68, "work_function_eV": 3.44, "tensile_surface_stress_averaged_over_directions_N_per_m": 0.3, "outer_atoms_move_out_from_slab_middle_A": {"Ru": -0.4}}, "ground_state": {"method": "r²SCAN", "program": "dft", "energy_above_hull_meV_per_atom": 0, "magnetic_order": "none"}, "notes_on_the_results": {"notes": ["The cut breaks 16.5 Sc–Au (2.93 Å), 16.5 Sc–Ru (2.77 Å), 12.4 Sc–Sc (3.27 to 3.59 Å), 4.1 Au–Au (3.27 Å) and 4.1 Ru–Au (3.33 Å) bonds per nm², for the two new faces together.", "Another cut of this face gives 1.76 J/m², as the mean of its two sides."]}, "run_times": {"this_property": ["The learned potential PET-OMat, first guess at the structure, which DFT may not use (4 atoms): 10 s on 4 vCPUs (Intel Xeon).", "The learned potential PET-OMat, screening and relaxations of candidate slabs, 3 runs (at most 112 atoms): from 23 s (1 face) to 1.9 min (14 faces) on 16 vCPUs, summing to 2.8 min.", "r²SCAN relaxation in a fixed cell (8 atoms, 144 k-points, cell with vacuum, 4 steps): 20 s on 4 vCPUs (AMD EPYC).", "r²SCAN relaxation in a fixed cell, 5 runs (cell with vacuum): from 83 s (20 atoms, 72 k-points, 5 steps) to 2.9 min (40 atoms, 36 k-points, 5 steps) on 16 vCPUs (Intel Xeon), summing to 9.9 min.", "r²SCAN single point, 5 runs: from 29 s (4 atoms, 2,890 k-points) to 79 s (8 atoms, 1,700 k-points) on 4 vCPUs (Intel Xeon), summing to 4.6 min.", "r²SCAN single point, 7 runs: from 18 s (8 atoms, 1,620 k-points) to 2.4 min (40 atoms, 81 k-points, cell with vacuum) on 16 vCPUs, summing to 8.8 min.", "Together these used 6.1 vCPU-hours.", "These runs were for 6 cuts of its faces together."]}}